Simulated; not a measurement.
{"formula": "LaNiPtZn", "space_group": "R3m", "property": "orbital make-up of the electronic states", "method": {"name": "r²SCAN, with Löwdin's projections of the states", "program": "our DFT code", "known_error": "In our tests on 61 crystals, our DFT code and VASP agreed within 0.05 eV on a centre and 1 point on a share nine times in ten, but another choice of orbitals often changes a share by 10 to 60% of itself, and typically moves a centre by 0.1 eV, or by 0.3 for an early metal's d and 0.7 for a metal's p."}, "notes": ["Our DFT code projects the states on free atoms' orbitals, made orthogonal by Löwdin's method, and our own script averages over energy, so counts and shares are approximate.", "A shell's centre is the mean energy of the middle 80% of its filled states, over all its element's atoms, and its marks are the means around their 10% and 90% points. Its count includes its share of the bonds, so a formally empty shell has one too.", "In our tests against measurement (in arXiv:1505.05245 and arXiv:2007.11150), r²SCAN put the d states of Zn and Cd 1.6 to 3.2 eV too high.", "Energies are from the Fermi level, and states are counted down to −12 eV, or −17 for La 5d and Zn 3d. A shell may have gaps between its marks, so its centre is a mean and needn't be a level. Weight in a distant band can pull a mark far out, and the centre too.", "Densities of states are of both spins, and are converged to about 5%, except beside narrow peaks and in dips. Those at the Fermi level are averaged over about 0.1 eV, so beside a steep edge they take in its tail.", "The rest of the states lies in shells that aren't named, such as most elements' outer s, or in no orbital, as between the atoms. Most metals' empty p shells aren't projected on, so their neighbours' counts and shares take in part of that weight.", "The d shell of La is wide enough to take in part of the neighbours' states, so its weight in the filled states and at the Fermi level can be too high.", "The f shell of La is empty in the free atom, so its count is mixed in from other states, and its weight in the filled states and at the Fermi level depends much on the projection.", "These states are calculated without spin–orbit coupling, which would split Pt 5d."], "values": {"filled_shells": {"La 5d": {"electrons_per_atom": 2.3, "centre_eV": -2.6, "lower_mark_eV": -5.7, "upper_mark_eV": -0.4}, "La 4f": {"electrons_per_atom": 0.2, "centre_eV": -2.06, "lower_mark_eV": -4.4, "upper_mark_eV": -0.4}, "Ni 3d": {"electrons_per_atom": 9.0, "centre_eV": -1.46, "lower_mark_eV": -3.0, "upper_mark_eV": -0.8}, "Pt 5d": {"electrons_per_atom": 9.1, "centre_eV": -3.53, "lower_mark_eV": -5.0, "upper_mark_eV": -1.6}, "Zn 3d": {"electrons_per_atom": 10.0, "centre_eV": -7.33, "lower_mark_eV": -7.6, "upper_mark_eV": -6.7}}, "states_at_the_fermi_level_per_eV_per_atom": 0.46, "mean_states_per_eV_per_atom_in_ranges_from_the_fermi_level": {"−1.5 to 0 eV": 1.31, "−0.3 to 0 eV": 0.47, "0 to 0.3 eV": 0.44, "0 to 1.5 eV": 0.67}, "shares_at_the_fermi_level_percent": {"La 5d": 28, "Ni 3d": 25, "Pt 5d": 10, "La 4f": 3, "Zn 3d": 1, "the rest": 33}, "states_at_the_fermi_level_per_eV_per_atom_of_its_element": {"La 5d": 0.52, "La 4f": 0.063, "Ni 3d": 0.47, "Pt 5d": 0.18, "Zn 3d": 0.015}}, "structure": {"cell": {"a": 4.3, "c": 14.65}, "sites": [["La", "3a", 0, 0, 0], ["Ni", "3a", 0, 0, 0.1943], ["Pt", "3a", 0, 0, 0.7946], ["Zn", "3a", 0, 0, 0.5033]], "relaxed_in": "r²SCAN", "starting_structure": "a calculated one from the Alexandria database"}, "ground_state": {"method": "r²SCAN", "program": "our DFT code", "energy_above_hull_meV_per_atom": 75, "magnetic_order": "none"}, "notes_on_the_results": {"notes": ["Within 1.5 eV of the Fermi level the density of states, per eV and atom and averaged over about 0.1 eV, is highest (2.65) at −1.00 eV. It stays above half of that from −1.83 to −0.83 eV, which reaches beyond those 1.5 eV. Within 1.5 eV of the Fermi level it is lowest (0.39) at −0.30 eV."]}, "run_times": {"this_property": ["Our DFT code, r²SCAN single point with density of states (4 atoms, 10×10×10 k-mesh, 18×18×18 k-mesh for the density of states): 62 s on 4 vCPUs (AMD EPYC)."]}}